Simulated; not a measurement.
{"material": "monolayer InSe on 1T-TaSe₂", "family": "contacts to monolayer semiconductors", "design": {"channel": "InSe", "contact": "1T-TaSe2", "face": null}, "system": "monolayer InSe on 1T-TaSe₂", "channel": "InSe", "contact": "1T-TaSe₂", "contact_structure": "1T", "contact_face": "(0001)", "method": "One unstrained sheet on a slab of the contact, relaxed in r²SCAN+rVV10 by our DFT code, with 0.1 eV of Gaussian smearing, from a structure that the learned potential PET-MAD had chosen and relaxed. The free sheet's HSE06 band edges, with spin–orbit shifts from r²SCAN in VASP, are placed by the electrostatic potential at the sheet's innermost atoms. The values are the cells' weighted mean.", "check_against_measurements": {"summary": "Against published spectra of 18 monolayers on clean conductors (such as those of Bruix et al.), hole barriers were 0.20 eV off (root mean square, and 0.64 at worst), and the change from one channel to another 0.13 eV off, while three monolayer transistors' electron barriers (Xing et al. and Liu et al.) were 0.16 to 0.63 eV under the calculated ones. The change from one contact to another is much less sure: in those spectra it was 0.23 eV off, no better than predicting no change (0.20), and in devices, mostly of thicker flakes that were calculated as one sheet, it was 0.34 eV off against 0.42, a gain that rests on one laboratory's series, with only 5 of 14 large calculated changes measured at half their size or more. One more measured contact gave no result, as its relaxation didn't settle. A later comparison, with one spectrum each of MoSSe, WSSe, PtTe₂, phosphorene, arsenene and PbI₂ (such as that of Sakano et al.), was worse: their hole barriers were 0.38 eV off (0.73 for phosphorene), and a change of channel 0.41 eV, against 0.73 for predicting none. Beyond those, only the dichalcogenides of Mo and W, PtSe₂, InSe and GaSe were compared. The other properties, the metallic compounds and most of the other contacts weren't.", "properties": {"electron barrier": {"bar": "missed, with an error of 0.23 eV in a change of contact in spectra, against 0.20 for predicting no change, though it met the bar in devices and, over all the spectra, for a change of channel", "least_change_taken_as_resolved": "0.45 eV"}, "hole barrier": {"bar": "missed, with an error of 0.23 eV in a change of contact in spectra, against 0.20 for predicting no change, though it met the bar in devices and, over all the spectra, for a change of channel", "least_change_taken_as_resolved": "0.45 eV"}}, "failed": {"a barrier's change between two contacts, against spectra": "an error in a change of 0.23 eV, against a bar of 0.40 and 0.20 for predicting no change, though it beat that against devices"}}, "limits": "This is an ideal, clean and static contact to an undoped sheet, unlike a metal that is evaporated straight onto one. The free sheet's edges are moved rigidly, which leaves out the contact's screening of the gap and the mixing of their states. Barriers read from transistors can be far lower. Only pure Fe, Co and Ni have spin, and no charge density wave is looked for, though a contact's free top layer can relax into one. The sheet can shift one thin slab's work function by up to about 0.3 eV.", "definitions": "The electron barrier is the sheet's conduction edge less the Fermi level, and the hole barrier the Fermi level less its valence edge. The spacing is between the two facing planes of atoms. The work of separation parts the two without letting either relax.", "free_sheet": {"structure": "GaSe type", "lattice_A": [4.007, 4.007], "ionisation_energy_eV": 6.473, "electron_affinity_eV": 4.061}, "values": {"electron_barrier_eV": 0.76, "hole_barrier_eV": 1.652, "work_function_of_slab_underside_eV": 4.835, "vacuum_level_change_on_adding_sheet_eV": -0.005, "rigid_work_of_separation_J_per_m2": 0.247, "spacing_between_outer_planes_A": 3.391}, "cells": [{"contact_thickness": "2 layers", "contact_strains": [-0.0045, -0.0045], "area_A2": 41.72, "weight": 0.753, "values": {"electron_barrier_eV": 0.695, "hole_barrier_eV": 1.717, "work_function_of_slab_underside_eV": 4.832, "vacuum_level_change_on_adding_sheet_eV": -0.067, "rigid_work_of_separation_J_per_m2": 0.247, "spacing_between_outer_planes_A": 3.402}, "largest_force_eV_per_A": 0.009, "structure_from_learned_potential": {"cell_A": [[0.0, 6.941, 0.0], [-6.011, -3.47, 0.0], [0.0, 0.0, 32.477]], "symbols": ["In", "In", "Se", "Se", "In", "In", "Se", "Se", "In", "In", "Se", "Se", "Se", "Se", "Se", "Se", "Ta", "Ta", "Ta", "Ta", "Se", "Se", "Se", "Se", "Se", "Se", "Se", "Se", "Ta", "Ta", "Ta", "Ta", "Se", "Se", "Se", "Se"], "positions_A": [[-9.585, 0.55, 24.183], [-9.575, 0.544, 21.382], [-9.587, 2.861, 25.472], [-9.597, 2.86, 20.099], [-5.588, 0.539, 24.196], [-5.584, 0.526, 21.401], [-5.589, 2.866, 25.452], [-5.572, 2.84, 20.128], [-7.596, 4.023, 24.171], [-7.589, 4.018, 21.366], [-7.593, 6.326, 25.477], [-7.58, 6.332, 20.087], [0.006, 3.462, 16.715], [-3.005, 1.722, 16.717], [-0.003, -0.004, 16.696], [-3.002, -1.75, 16.706], [-1.009, 1.732, 15.069], [-4.009, -0.009, 15.071], [-1.002, 5.192, 15.069], [-4.008, 3.457, 15.07], [-5.007, -1.748, 13.437], [-2.001, -0.012, 13.436], [-5.007, 1.722, 13.434], [-2.003, 3.46, 13.431], [0.0, 3.47, 10.277], [-3.005, 1.735, 10.277], [0.0, 0.0, 10.277], [-3.005, -1.735, 10.277], [-1.002, 1.735, 8.64], [-4.007, 0.0, 8.64], [-1.002, 5.205, 8.64], [-4.007, 3.47, 8.64], [-5.009, -1.735, 7.0], [-2.004, 0.0, 7.0], [-5.009, 1.735, 7.0], [-2.004, 3.47, 7.0]]}, "structure_after_dft": {"cell_A": [[0.0, 6.941, 0.0], [-6.011, -3.47, 0.0], [0.0, 0.0, 32.477]], "symbols": ["In", "In", "Se", "Se", "In", "In", "Se", "Se", "In", "In", "Se", "Se", "Se", "Se", "Se", "Se", "Ta", "Ta", "Ta", "Ta", "Se", "Se", "Se", "Se", "Se", "Se", "Se", "Se", "Ta", "Ta", "Ta", "Ta", "Se", "Se", "Se", "Se"], "positions_A": [[-9.585, 0.546, 24.123], [-9.581, 0.548, 21.337], [-9.589, 2.855, 25.407], [-9.602, 2.863, 20.058], [-5.589, 0.533, 24.138], [-5.591, 0.528, 21.356], [-5.585, 2.859, 25.388], [-5.582, 2.843, 20.092], [-7.594, 4.017, 24.122], [-7.598, 4.02, 21.334], [-7.594, 6.322, 25.413], [-7.587, 6.33, 20.048], [0.01, 3.47, 16.671], [-3.004, 1.73, 16.673], [-0.001, 0.005, 16.648], [-2.998, -1.744, 16.662], [-1.004, 1.743, 15.019], [-4.001, -0.004, 15.022], [-0.996, 5.199, 15.019], [-4.001, 3.463, 15.02], [-5.006, -1.738, 13.384], [-1.999, -0.002, 13.384], [-5.004, 1.73, 13.381], [-2.002, 3.47, 13.376], [0.0, 3.47, 10.381], [-3.005, 1.735, 10.381], [0.0, 0.0, 10.381], [-3.005, -1.735, 10.381], [-1.002, 1.735, 8.744], [-4.007, 0.0, 8.744], [-1.002, 5.205, 8.744], [-4.007, 3.47, 8.744], [-5.009, -1.735, 7.099], [-2.004, 0.0, 7.099], [-5.009, 1.735, 7.099], [-2.004, 3.47, 7.099]]}}, {"contact_thickness": "2 layers", "contact_strains": [0.0137, 0.0137], "area_A2": 97.34, "weight": 0.247, "values": {"electron_barrier_eV": 0.959, "hole_barrier_eV": 1.453, "work_function_of_slab_underside_eV": 4.844, "vacuum_level_change_on_adding_sheet_eV": 0.184, "rigid_work_of_separation_J_per_m2": 0.248, "spacing_between_outer_planes_A": 3.357}, "largest_force_eV_per_A": 0.031, "structure_from_learned_potential": {"cell_A": [[-2.004, 10.411, 0.0], [-8.014, -6.941, 0.0], [0.0, 0.0, 32.331]], "symbols": ["In", "In", "Se", "Se", "In", "In", "Se", "Se", "In", "In", "Se", "Se", "In", "In", "Se", "Se", "In", "In", "Se", "Se", "In", "In", "Se", "Se", "In", "In", "Se", "Se", "Se", "Se", "Se", "Se", "Se", "Se", "Se", "Se", "Se", "Ta", "Ta", "Ta", "Ta", "Ta", "Ta", "Ta", "Ta", "Ta", "Se", "Se", "Se", "Se", "Se", "Se", "Se", "Se", "Se", "Se", "Se", "Se", "Se", "Se", "Se", "Se", "Se", "Se", "Ta", "Ta", "Ta", "Ta", "Ta", "Ta", "Ta", "Ta", "Ta", "Se", "Se", "Se", "Se", "Se", "Se", "Se", "Se", "Se"], "positions_A": [[-12.647, -1.061, 24.046], [-12.64, -1.074, 21.249], [-12.65, 1.256, 25.325], [-12.649, 1.254, 20.003], [-14.658, 2.415, 24.049], [-14.667, 2.407, 21.254], [-14.648, 4.731, 25.329], [-14.664, 4.715, 19.967], [-10.643, 2.418, 24.052], [-10.64, 2.421, 21.256], [-10.646, 4.735, 25.327], [-10.65, 4.723, 19.953], [-12.649, 5.886, 24.034], [-12.651, 5.879, 21.23], [-12.644, 8.195, 25.326], [-12.645, 8.195, 19.95], [-6.638, 2.413, 24.049], [-6.641, 2.405, 21.25], [-6.642, 4.73, 25.328], [-6.627, 4.715, 19.968], [-8.642, 5.883, 24.035], [-8.641, 5.873, 21.233], [-8.648, 8.195, 25.325], [-8.644, 8.187, 19.959], [-10.646, 9.355, 24.035], [-10.648, 9.351, 21.232], [-10.645, 11.663, 25.331], [-10.651, 11.675, 19.965], [-1.299, 6.931, 16.561], [-3.993, 4.611, 16.559], [-0.657, 3.48, 16.784], [-6.667, 2.329, 16.852], [-3.308, 1.19, 16.56], [0.032, 0.022, 16.57], [-6.022, -1.149, 16.564], [-4.664, 8.116, 16.533], [-7.36, 5.784, 16.562], [-1.862, 4.857, 14.985], [-4.891, 2.636, 15.033], [-1.23, 1.728, 14.979], [-7.246, 0.608, 15.031], [-4.073, -0.685, 15.005], [-2.582, 8.502, 15.009], [-6.872, -3.127, 14.979], [-5.357, 6.121, 15.013], [-7.858, 3.686, 15.028], [-7.978, -1.463, 13.403], [-2.728, 3.069, 13.403], [-7.267, -5.069, 13.383], [-5.323, 0.771, 13.305], [-1.975, -0.348, 13.46], [-8.675, 1.927, 13.329], [-4.695, -2.698, 13.454], [-3.3, 6.532, 13.458], [-5.986, 4.255, 13.344], [-1.336, 6.941, 10.216], [-4.007, 4.627, 10.216], [-0.668, 3.47, 10.216], [-6.679, 2.314, 10.216], [-3.339, 1.157, 10.216], [0.0, 0.0, 10.216], [-6.011, -1.157, 10.216], [-4.675, 8.097, 10.216], [-7.346, 5.784, 10.216], [-2.004, 5.013, 8.609], [-4.675, 2.699, 8.609], [-1.336, 1.542, 8.609], [-7.346, 0.386, 8.609], [-4.007, -0.771, 8.609], [-2.671, 8.483, 8.609], [-6.679, -3.085, 8.609], [-5.343, 6.169, 8.609], [-8.014, 3.856, 8.609], [-8.014, -1.542, 7.0], [-2.671, 3.085, 7.0], [-7.346, -5.013, 7.0], [-5.343, 0.771, 7.0], [-2.004, -0.386, 7.0], [-8.682, 1.928, 7.0], [-4.675, -2.699, 7.0], [-3.339, 6.555, 7.0], [-6.011, 4.242, 7.0]]}, "structure_after_dft": {"cell_A": [[-2.004, 10.411, 0.0], [-8.014, -6.941, 0.0], [0.0, 0.0, 32.331]], "symbols": ["In", "In", "Se", "Se", "In", "In", "Se", "Se", "In", "In", "Se", "Se", "In", "In", "Se", "Se", "In", "In", "Se", "Se", "In", "In", "Se", "Se", "In", "In", "Se", "Se", "Se", "Se", "Se", "Se", "Se", "Se", "Se", "Se", "Se", "Ta", "Ta", "Ta", "Ta", "Ta", "Ta", "Ta", "Ta", "Ta", "Se", "Se", "Se", "Se", "Se", "Se", "Se", "Se", "Se", "Se", "Se", "Se", "Se", "Se", "Se", "Se", "Se", "Se", "Ta", "Ta", "Ta", "Ta", "Ta", "Ta", "Ta", "Ta", "Ta", "Se", "Se", "Se", "Se", "Se", "Se", "Se", "Se", "Se"], "positions_A": [[-12.65, -1.064, 23.991], [-12.646, -1.06, 21.204], [-12.653, 1.249, 25.268], [-12.653, 1.252, 19.927], [-14.658, 2.406, 23.995], [-14.655, 2.4, 21.209], [-14.655, 4.717, 25.276], [-14.667, 4.716, 19.938], [-10.65, 2.41, 23.996], [-10.658, 2.41, 21.21], [-10.654, 4.722, 25.272], [-10.658, 4.728, 19.937], [-12.657, 5.88, 23.996], [-12.661, 5.882, 21.21], [-12.652, 8.192, 25.272], [-12.641, 8.195, 19.931], [-6.642, 2.406, 24.006], [-6.643, 2.404, 21.223], [-6.637, 4.722, 25.276], [-6.634, 4.71, 19.939], [-8.644, 5.871, 24.0], [-8.644, 5.864, 21.216], [-8.645, 8.187, 25.271], [-8.65, 8.175, 19.944], [-10.647, 9.35, 24.0], [-10.647, 9.351, 21.216], [-10.653, 11.662, 25.277], [-10.65, 11.669, 19.942], [-1.304, 6.921, 16.592], [-4.018, 4.589, 16.57], [-0.66, 3.477, 16.559], [-6.688, 2.311, 16.879], [-3.326, 1.208, 16.55], [0.042, -0.003, 16.616], [-6.036, -1.113, 16.599], [-4.67, 8.099, 16.295], [-7.399, 5.768, 16.562], [-1.996, 5.018, 14.926], [-4.986, 2.642, 15.008], [-1.22, 1.51, 14.934], [-7.271, 0.653, 14.998], [-4.175, -0.56, 14.98], [-2.388, 8.524, 14.969], [-6.686, -2.991, 14.944], [-5.456, 5.924, 14.987], [-7.852, 3.616, 15.0], [-8.006, -1.472, 13.392], [-2.721, 3.052, 13.47], [-7.268, -5.026, 13.42], [-5.368, 0.804, 13.208], [-1.985, -0.39, 13.427], [-8.64, 1.933, 13.188], [-4.666, -2.679, 13.422], [-3.349, 6.561, 13.426], [-6.028, 4.206, 13.214], [-1.336, 6.941, 10.3], [-4.007, 4.627, 10.3], [-0.668, 3.47, 10.3], [-6.679, 2.314, 10.3], [-3.339, 1.157, 10.3], [0.0, 0.0, 10.3], [-6.011, -1.157, 10.3], [-4.675, 8.097, 10.3], [-7.346, 5.784, 10.3], [-2.004, 5.013, 8.689], [-4.675, 2.699, 8.689], [-1.336, 1.542, 8.689], [-7.346, 0.386, 8.689], [-4.007, -0.771, 8.689], [-2.671, 8.483, 8.689], [-6.679, -3.085, 8.689], [-5.343, 6.169, 8.689], [-8.014, 3.856, 8.689], [-8.014, -1.542, 7.072], [-2.671, 3.085, 7.072], [-7.346, -5.013, 7.072], [-5.343, 0.771, 7.072], [-2.004, -0.386, 7.072], [-8.682, 1.928, 7.072], [-4.675, -2.699, 7.072], [-3.339, 6.555, 7.072], [-6.011, 4.242, 7.072]]}}], "notes_on_the_results": {"notes": ["in the second cell, the contact's top layer has distorted, by up to 0.32 Å, as in a charge density wave that fits this cell or by the sheet's pull, while the slab's bottom was held flat, so the barriers and the step in the vacuum level include any change that this makes in the contact"]}, "run_times": ["starting structure from the learned potential PET-MAD, 2 runs (36 to 82 atoms): 20 to 43 s each on 16 vCPUs (AMD EPYC).", "r²SCAN+rVV10 relaxation in our DFT code, 2 runs (36 to 82 atoms): 156 to 2,188 s each on 16 vCPUs (AMD EPYC).", "r²SCAN+rVV10 single point in our DFT code (36 atoms): 130 s on 16 vCPUs (AMD EPYC).", "r²SCAN+rVV10 single points on the whole and its two parts in our DFT code (36 atoms): 76 s on 16 vCPUs (Intel Xeon).", "r²SCAN+rVV10 single point in our DFT code (82 atoms): 199 s on 60 vCPUs (Intel Xeon).", "r²SCAN+rVV10 single points on the whole and its two parts in our DFT code (82 atoms): 440 s on 16 vCPUs (AMD EPYC)."]}